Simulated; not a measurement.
{"step": "SiHCl3* → SiHCl2* + Cl*", "covered_by": "CH3CH(CH3)O*, 6 in the cell, or 4.4 a nm²", "face": "C54-TiSi₂(111)", "about": "Part of a network of reactions for the thermal atomic layer deposition of TiSi2 on itself. The slab was cut from the crystal at rev-vdW-DF2's lattice (a = 4.805, b = 8.267, c = 8.541 Å), and is 6.9 Å thick, with its lowest 42% of atoms held and Si outermost. In rev-vdW-DF2 it had the lowest surface energy of 26 endings of 9 low-index faces that aren't polar, each in its smallest cell, at chemical potentials midway between those of the film's equilibria with its two neighbouring solids. In rev-vdW-DF2's tests of this slab with Cl, CO and an adatom, a finer k-mesh than the energies' moved an energy of adsorption by up to 0.01 eV (1.1%), a wider cell (where the site was the same) by 0.006 eV (0.5%), and more held layers by 0.04 eV (3.5%), where the percentages are of those energies' mean size. The film is taken to be this form of the crystal, though it may grow in another, or be amorphous.", "method": "Plane-wave PAW DFT in our DFT code. rev-vdW-DF2 made the structures and vibrations, from starts that learned potentials proposed, and r²SCAN+rVV10, optB88-vdW and RPBE are single points on those structures. optB88-vdW is close kin to rev-vdW-DF2, so their agreement shows little. RPBE has no dispersion, so it binds large fragments too weakly, to the slab and to each other. A star marks what is adsorbed. Energies are electronic, with no zero-point energy unless they say so. PET-MAD ran with D3 dispersion. The slab is Ti24Si48, with its lowest 30 atoms held, in a cell of 1.36 nm² by 27.5 Å, with a dipole correction. Its k-mesh is 2×2 shifted for structures and 3×3 for energies, which are extrapolated from a Gaussian smearing of 0.2 eV. Each energy had a search for lower electronic states. rev-vdW-DF2's also tested for a magnet, and the other methods have spin only where it found one. In a bond or a structure the slab's atoms are marked (s) and the layer's (l), and z is from the slab's highest atom under the layer alone. Atoms count as bonded within 1.22 times the sum of their covalent radii plus 0.1 Å, and hollows of different stacking aren't told apart. Wavenumbers are with the slab held still, so by the reduced mass the stretch of a bond to one of its atoms is too low, by up to about half where that atom is much the lighter. The layer is held still too, so the stretch of a heavy atom's bond to one of its light atoms can be several times too low. The layer's copies are spectators, and whatever the equation names is added to them. Every structure has that same count, which stay whole on the slab but are arranged anew, and its energy is taken against the layer alone, as its own search arranged it, which needn't be the lowest way. What is added can squeeze the spectators into the rest of a small cell, which can cost more than on a wide face at this coverage. Only a metal atom that is added, bare or in a complex, may bond to spectators, and not if one of its ligands is their like. Any other bond to one counts as another species, and so as another step. Whether such a layer would form, or last at a process's temperature, isn't tested here. Each reactant and product is at its lowest found, in a cell of its own with the whole layer. But SiHCl3* was sought by landing the free molecule, so a lower form may lie behind a barrier. A path may pass through such a form, and the values still count from the given one.", "the_layer_alone_in_rev-vdW-DF2": {"copies_by_their_bonds": {"O to 1 Si": 3, "O to 1 Si and 1 Ti": 3}, "it_rebuilds_the_face": "It moves atoms of the slab by up to about 1.1 Å."}, "search": "The learned potential PET-MAD began 18 scans and 40 guesses with the bonds half made, tried tops in 128 further arrangements of the spectators, and refined the lowest. DFT tried 2 of its lowest paths, and a lower one may exist. Moves between sites, of the spectators too, are taken to be faster than the step.", "known_errors": ["Against 15 barriers of small molecules on Ru, Rh, Ir and NiAl, derived from measurements (three are those of functionals that match molecular beams, one of them RPBE), the mean absolute error was 0.41 eV (46% of the mean size) in rev-vdW-DF2, 0.50 (55%) in r²SCAN+rVV10, 0.35 (39%) in optB88-vdW and 0.16 (18%) in RPBE. On average rev-vdW-DF2 put the 7 from the gas 0.56 eV (77%) too low, the 5 splittings on the surface 0.29 eV (31%) too low and the 3 recombinations 0.28 eV (22%) too high. In rev-vdW-DF2, 29 differences between them of over 0.2 eV (0.87 on average) were 58% off, and 86% had the right sign. So rev-vdW-DF2 missed our pass mark (0.2 eV and 25%, with differences under 50% off and 85% right in sign). RPBE met it. Trends between faces are barely tested. No measured case had a halogen, a precursor or a large ligand, or was on Mo or a silicide.", "That check is of clean faces. Among spectators only two values were checked, water's binding among O on Ru and CO's barrier to burning among O on Rh (with 0.44 of a layer, against the measured 0.5), and the mean absolute error was 0.18 eV (20% of the mean size) in rev-vdW-DF2, 0.33 (37%) in r²SCAN+rVV10, 0.18 (21%) in optB88-vdW and 0.27 (30%) in RPBE. These are too few for a pass.", "A lower arrangement may exist. A fragment that is no step's reactant has seldom had such a start.", "Of 161 random states and tops on covered faces, a search twice as long from another seed found one lower by over 0.1 eV for 29 (18%), by 1.12 eV at most, and only a higher one for 25. It found one for 1 of the 2 that had none.", "In 14 random cases with no spin in the narrower cells, VASP's r²SCAN+rVV10 gave the saddles' heights over their two ends within 0.008 eV of this program's on average (1.0% of their mean size), and 0.04 eV at worst."], "outcome": "The top is a saddle that was converged on DFT's forces, with a negative curvature along its mode. DFT relaxations from its two sides gave the structures before and after it. Those could stop at 0.05 eV/Å, so either may be a shelf and no true minimum.", "top_above_the_reactants_eV": {"covered": {"rev-vdW-DF2": 1.72, "r²SCAN+rVV10": 1.86, "optB88-vdW": 1.62, "RPBE": 2.61, "range": "0.99 eV, 51% of their mean size (0.24 eV without RPBE)"}, "clean": {"r²SCAN+rVV10": 0.72, "optB88-vdW": 0.71, "RPBE": 0.99}}, "top_above_the_free_molecule_eV": {"covered": {"rev-vdW-DF2": 1.43, "r²SCAN+rVV10": 1.56, "optB88-vdW": 1.2, "RPBE": 2.75, "range": "1.55 eV, 89% of their mean size (0.36 eV without RPBE)", "signs": "agree"}, "clean": {"r²SCAN+rVV10": 0.35, "RPBE": 1.21}}, "top_above_the_products_eV": {"covered": {"rev-vdW-DF2": 0.91, "r²SCAN+rVV10": 1.03, "optB88-vdW": 0.95, "RPBE": 0.48, "range": "0.55 eV, 65% of their mean size (0.12 eV without RPBE)"}, "clean": {"r²SCAN+rVV10": 1.15, "optB88-vdW": 1.12, "RPBE": 1.12}}, "reaction_energy_eV": {"covered": {"rev-vdW-DF2": 0.81, "r²SCAN+rVV10": 0.83, "optB88-vdW": 0.67, "RPBE": 2.13, "range": "1.46 eV, 132% of their mean size (0.16 eV without RPBE)", "signs": "agree"}, "clean": {"rev-vdW-DF2": -0.53, "r²SCAN+rVV10": -0.43, "optB88-vdW": -0.42, "RPBE": -0.12}}, "rates": {"about": "By transition-state theory, at kT/h over the highest in free energy of the top and the two sides, with no tunnelling, diffusion or count of equivalent paths. Where two fragments meet, a constant is per site, and is to be multiplied by both coverages. The adsorbate's atoms vibrate harmonically on a rigid slab, with imaginary modes and those under 50 cm⁻¹ raised to that, which understates the entropy of what is loosely bound. They leave out the layer's own vibrations and the entropy of its arrangements.", "°C": [200, 300, 400], "forward": {"rev-vdW-DF2_zero_point_change_to_the_top_eV": -0.07, "rev-vdW-DF2_prefactor_over_the_top_at_300_°C_per_s": "3.7e+12", "log10_rate_constant_per_s": {"rev-vdW-DF2": [-5.1, -2.0, 0.2], "r²SCAN+rVV10": [-6.6, -3.2, -0.8], "optB88-vdW": [-4.1, -1.1, 1.0], "RPBE": [-14.6, -9.8, -6.4], "range": [10.5, 8.7, 7.4], "range_without_RPBE": [2.5, 2.1, 1.8]}}, "backward": {"rev-vdW-DF2_zero_point_change_to_the_top_eV": -0.05, "rev-vdW-DF2_prefactor_over_the_top_at_300_°C_per_s": "6.8e+13", "log10_rate_constant_per_s": {"rev-vdW-DF2": [4.6, 6.2, 7.4], "r²SCAN+rVV10": [3.3, 5.2, 6.5], "optB88-vdW": [4.1, 5.9, 7.1], "RPBE": [9.2, 10.0, 10.6], "range": [5.9, 4.8, 4.1], "range_without_RPBE": [1.3, 1.0, 0.9]}}, "from_the_gas": {"about": "Of an ideal gas that is trapped at every collision, and then either leaves or takes this step, on 15 sites a nm². It assumes a free way to where the path begins, which may be a ready hole in the layer, so the real chance may be orders of magnitude lower.", "collisions_per_site_and_s_at_10_Pa": [6900.0, 6300.0, 5800.0], "log10_chance_per_collision_if_the_way_in_is_free": {"rev-vdW-DF2": [-18.6, -15.8, -13.8], "r²SCAN+rVV10": [-20.0, -16.9, -14.7], "optB88-vdW": [-16.1, -13.8, -12.0], "RPBE": [-32.6, -27.4, -23.7], "range": [16.5, 13.6, 11.7], "range_without_RPBE": [3.9, 3.1, 2.7]}}}, "in_rev-vdW-DF2": {"apart": {"SiHCl3*": "it lies clear of the slab", "Cl*": "Cl to 1 Si", "SiHCl2*": "Cl to 1 Ti; Si to 1 Si"}, "along_the_path": {"before": {"eV_against_the_top_on_the_structures_mesh": -1.7, "parting_Cl1–Si2_Å": 2.04, "bonded": "it lies clear of the slab"}, "top": {"eV_against_the_top_on_the_structures_mesh": 0.0, "parting_Cl1–Si2_Å": 2.62, "bonded": "Cl to 1 Si"}, "after": {"eV_against_the_top_on_the_structures_mesh": -0.21, "parting_Cl1–Si2_Å": 3.95, "bonded": "Cl to 1 Si"}}, "at_the_top": {"bonds_to_the_slab_Å": {"Cl1–Si(s)": [2.38]}, "own_bonds_Å": {"Cl1–Si2": 2.62, "Si2–H3": 1.51, "Si2–Cl4": 2.1, "Si2–Cl5": 2.11}, "bader_charge_e": -0.64, "bader_charges_e": {"Cl1": -0.61, "Si2": 2.05, "H3": -0.61, "Cl4": -0.73, "Cl5": -0.73}, "work_function_eV": {"the_layer_alone": 3.13, "with_it": 4.06}, "moment_of_the_cell_μB": 0.48, "wavenumbers_cm-1": "138i 29 41 48 71 74 118 138 166 178 438 483 640 699 2030", "to_the_nearest_spectators_Å": ["Cl1–O(l) 2.96", "Cl1–C(l) 3.25", "Cl5–H(l) 3.26"], "structure_Å": "Cl1 0.00 0.00 1.71; Si2 0.38 0.09 4.30; H3 0.24 -1.34 4.77; Cl4 -1.24 1.09 5.21; Cl5 2.08 0.84 5.28; Si(s) -0.80 0.83 -0.37; O(l) -0.55 2.47 0.17; C(l) -2.75 -1.39 2.75; H(l) 3.68 2.72 3.15"}}, "notes": ["In RPBE the reactant lies above the free molecule at this structure, so barriers and rates from that state mean little there."], "doubts": ["Some of these results are doubtful; see the notes after them."], "notes_on_the_results": {"doubts": ["SiHCl3*, with the layer, moves an atom of the slab by about 1.12 Å, so it doesn't simply lie on the face as that was cut.", "SiHCl3* on the clean face has a pose 0.34 eV lower in rev-vdW-DF2 that counts as broken, though its Si–H distance is only 2.05 Å, so its energy depends on where a bond is taken to end.", "In rev-vdW-DF2 3 of 5 starts of SiHCl3* on the clean face didn't stay as they were. The lowest of those became SiCl3* + H*, 0.34 eV below the given state, which may be short-lived.", "Cl*, with the layer, moves an atom of the slab by about 1.21 Å, so it doesn't simply lie on the face as that was cut.", "SiHCl2*, with the layer, moves an atom of the slab by about 1.2 Å, so it doesn't simply lie on the face as that was cut.", "In rev-vdW-DF2 1 of 5 starts of SiHCl2* didn't stay as they were. The lowest of those moved an atom of the surface by 1.8 Å, 0.21 eV above the given state.", "The top, with the layer, moves an atom of the slab by about 1.24 Å, so it doesn't simply lie on the face as that was cut.", "The top is taken against the reactant's rearranged layer too.", "Past the top one product has yet to bond to the surface. DFT didn't follow the rest of the way, so the barrier may be too low."]}, "run_times": ["a search for a fragment's layers with the learned potential PET-MAD (204 atoms): 7,792 s on 16 vCPUs (AMD EPYC).", "anneals by molecular dynamics, and relaxations with a learned potential, and not DFT (138 atoms): 134 s on one shared H100.", "relaxations with a learned potential, and not DFT (138 atoms): 3 s on one shared H100.", "rev-vdW-DF2 relaxation of a slab in our DFT code, 5 runs (138 atoms): 166 to 337 s each on 16 vCPUs (AMD EPYC).", "rev-vdW-DF2 single point on a slab in our DFT code, with a search for lower electronic states, 6 runs (138 to 143 atoms): 37 to 1,046 s each on 16 vCPUs (AMD EPYC, Intel Xeon).", "a search for a fragment's poses with the learned potential PET-MAD (77 atoms): 491 s on 16 vCPUs (AMD EPYC).", "a search for a step's saddles with the learned potential PET-MAD, 2 runs (77 to 143 atoms): 993 to 3,227 s each on 16 vCPUs (AMD EPYC, Intel Xeon).", "a search for a fragment's poses among spectators with the learned potential PET-MAD (143 atoms): 3,655 s on 16 vCPUs (Intel Xeon).", "rev-vdW-DF2 search for a saddle and its ends in our DFT code, with the learned potential PET-MAD choosing the steps (143 atoms): 859 s on 16 vCPUs (AMD EPYC).", "r²SCAN+rVV10 single point on a slab in our DFT code, with a search for lower electronic states, 2 runs (138 atoms): 206 to 223 s each on 16 vCPUs (AMD EPYC, Intel Xeon).", "optB88-vdW single point on a slab in our DFT code, with a search for lower electronic states, 2 runs (138 atoms): 88 to 116 s each on 16 vCPUs (Intel Xeon).", "RPBE single point on a slab in our DFT code, with a search for lower electronic states, 2 runs (138 atoms): 66 to 94 s each on 16 vCPUs (Intel Xeon).", "r²SCAN+rVV10 single point on a slab in our DFT code, with a search for lower electronic states (143 atoms): 211 s on 32 vCPUs (AMD EPYC).", "optB88-vdW single point on a slab in our DFT code, with a search for lower electronic states (143 atoms): 555 s on 32 vCPUs (Intel Xeon).", "RPBE single point on a slab in our DFT code, with a search for lower electronic states (143 atoms): 622 s on 32 vCPUs (Intel Xeon).", "rev-vdW-DF2 force constants of an adsorbate by finite differences in our DFT code (143 atoms): 461 s on 16 vCPUs (AMD EPYC)."]}